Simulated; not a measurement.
{"material": "CoSi2", "structure_type": "fluorite", "space_group": "Fm-3m (225)", "method": "Plane-wave PAW DFT, on a perfect, fully ordered crystal. r²SCAN, PBEsol and RPBE each relaxed it at 0 K within its space group, and searched its primitive cell for a lower electronic or magnetic state. Each keeps its own lattice. The main method is r²SCAN, whose lattice and moments any further method takes, with no such search. Spin–orbit coupling is left out unless it's named. Each film or square line is a flawless single crystal at 295 K, with the bulk's bands, and with walls that are assumed to scatter every electron diffusely. Grain boundaries, liners, surface states and confinement are left out, so the narrowest widths only show that model's limit. It's solved in the relaxation-time approximation, in which each state takes the transport time of the nearest patch of the Fermi surface in the bulk's full Boltzmann solution for scattering by phonons. A mean is over 192 evenly spread orientations, as for long grains in series.", "lab_check": "This model passed its lab check on elemental metals' films. With diffuse faces the main method differed from 16 measured rises in resistivity of thin single-crystal films, of 6 elemental metals and nearly all from one laboratory, by 39% on average (12 too low), where our limit for passing is 50%, and gave about half of the one magnet's. It differed from 12 less certain values by a factor of 1.5 on average. An earlier study of this model missed a stricter limit on more films. Lines are unchecked. No compound has a firm check.", "conventional_cell_by_method": {"r²SCAN": {"a_A": 5.3155}, "PBEsol": {"a_A": 5.3124}, "RPBE": {"a_A": 5.3908}}, "primitive_cell_in_r²SCAN": {"vectors_A": [[0.0, 2.6578, 2.6578], [2.6578, 0.0, 2.6578], [2.6578, 2.6578, 0.0]], "fractional_sites": [["Co", 0.0, 0.0, 0.0], ["Si", 0.25, 0.25, 0.25], ["Si", 0.75, 0.75, 0.75]]}, "largest_difference_from_a_fuller_solution_on_the_Cartesian_axes_at_5_to_20_nm_percent": {"r²SCAN": 0.4, "PBEsol": 0.4, "RPBE": 0.5}, "widths_nm": [2, 3, 4, 5, 7, 10, 15, 20, 30, 50], "mean_resistivity_uohm_cm": {"r²SCAN": {"bulk": 8.76, "film": [28.8, 22.8, 19.6, 17.6, 15.2, 13.3, 11.7, 10.9, 10.2, 9.56], "line": [54.2, 39.2, 31.6, 27.1, 21.8, 17.8, 14.6, 13.1, 11.5, 10.4]}, "PBEsol": {"bulk": 8.92, "film": [28.8, 22.9, 19.7, 17.7, 15.3, 13.4, 11.8, 11.1, 10.3, 9.71], "line": [53.7, 39.0, 31.5, 27.0, 21.8, 17.8, 14.7, 13.2, 11.7, 10.5]}, "RPBE": {"bulk": 10.5, "film": [31.3, 25.0, 21.6, 19.5, 17.0, 15.0, 13.5, 12.7, 11.9, 11.3], "line": [56.6, 41.4, 33.7, 29.0, 23.6, 19.6, 16.4, 14.8, 13.3, 12.1]}}, "least_and_most_of_the_orientations_tried_in_r²SCAN_uohm_cm": {"film": {"5 nm": [16.1, 19.0], "10 nm": [12.6, 13.8], "20 nm": [10.7, 11.1]}, "line": {"5 nm": [24.6, 28.7], "10 nm": [16.8, 18.4], "20 nm": [12.7, 13.3]}}, "by_top_face_in_r²SCAN_uohm_cm": {"(001), with the current along [110]": {"film": {"5 nm": 17.0, "10 nm": 13.0, "20 nm": 10.9}, "line": {"5 nm": 28.4, "10 nm": 18.2, "20 nm": 13.2}}, "(001), with the current at right angles to [110]": {"film": {"5 nm": 17.0, "10 nm": 13.0, "20 nm": 10.9}, "line": {"5 nm": 28.4, "10 nm": 18.2, "20 nm": 13.2}}, "(110), with the current along [1-10]": {"film": {"5 nm": 17.5, "10 nm": 13.2, "20 nm": 10.9}, "line": {"5 nm": 28.4, "10 nm": 18.2, "20 nm": 13.2}}, "(110), with the current at right angles to [1-10]": {"film": {"5 nm": 16.1, "10 nm": 12.6, "20 nm": 10.7}, "line": {"5 nm": 24.6, "10 nm": 16.8, "20 nm": 12.7}}, "(111), with the current along [10-1]": {"film": {"5 nm": 19.0, "10 nm": 13.8, "20 nm": 11.1}, "line": {"5 nm": 28.7, "10 nm": 18.4, "20 nm": 13.3}}, "(111), with the current at right angles to [10-1]": {"film": {"5 nm": 19.0, "10 nm": 13.8, "20 nm": 11.1}, "line": {"5 nm": 27.3, "10 nm": 17.8, "20 nm": 13.1}}}, "mean_resistivity_of_a_10_nm_line": {"range_across_methods_as_percent_of_their_mean": 9.8, "over_copper's_in_the_same_functional": {"r²SCAN": 2.19, "PBEsol": 2.22, "RPBE": 2.25}}, "mean_resistivity_of_a_5_nm_line": {"range_across_methods_as_percent_of_their_mean": 7.4, "over_copper's_in_the_same_functional": {"r²SCAN": 1.87, "PBEsol": 1.88, "RPBE": 1.88}}, "run_times": ["r²SCAN relaxation of the crystal, with a search for lower electronic states, in the DFT code (3 atoms): 21 s on 16 vCPUs (AMD EPYC).", "PBEsol relaxation of the crystal, with a search for lower electronic states, in the DFT code (3 atoms): 14 s on 32 vCPUs (AMD EPYC).", "RPBE relaxation of the crystal, with a search for lower electronic states, in the DFT code (3 atoms): 13 s on 32 vCPUs (AMD EPYC).", "r²SCAN phonons and phonon-limited resistivity, in the DFT code (3 atoms): 241 s on 32 vCPUs (AMD EPYC).", "PBEsol phonons and phonon-limited resistivity, in the DFT code (3 atoms): 123 s on 32 vCPUs (AMD EPYC).", "RPBE phonons and phonon-limited resistivity, in the DFT code (3 atoms): 131 s on 32 vCPUs (AMD EPYC)."]}